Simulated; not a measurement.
{"material": "amorphous In₅₀Hf₂₄Zn₁₄Sn₁₂ oxide", "nominal_atomic_percent": {"Hf": 9.2, "In": 19.16, "O": 61.69, "Sn": 4.6, "Zn": 5.36}, "how_its_cells_were_made": "The learned potential PET-MAD-S 1.6 cooled 6 melts of about 100 atoms (starting temperature 3700 to 4500 K) at 82 to 290 K/ps, with its pressure corrected to DFT's, to 45% of their starting temperature, and then to 300 K in a few ps. VASP, in r²SCAN+rVV10 without spin, then relaxed each glass's atoms and volume at 0 K. Springs kept the hot anions from pairing. So fast a quench leaves more disorder than a real glass has, and the composition may really crystallise or unmix.", "cell": "Number 4 of 6. One cell's values scatter about the glass's.", "atoms_in_the_cell": {"Hf": 10, "In": 18, "O": 60, "Sn": 4, "Zn": 5}, "structure": {"method": "A learned potential's quench, last relaxed in r²SCAN+rVV10 by our DFT code.", "cubic_cell_side_angstrom": 10.868, "positions_angstrom": {"Hf": [[10.73, 0.53, 6.11], [3.36, 1.0, 4.95], [8.41, 1.57, 1.38], [6.85, 7.15, 3.91], [1.07, 1.92, 2.99], [9.19, 3.72, 3.72], [4.05, 2.98, 8.01], [6.42, 10.59, 3.98], [7.78, 5.62, 1.32], [9.1, 5.22, 6.64]], "In": [[10.56, 10.36, 0.37], [5.44, 10.35, 6.95], [3.7, 7.79, 8.79], [2.17, 0.05, 8.3], [1.74, 7.02, 6.19], [3.89, 5.14, 0.34], [9.57, 2.8, 8.81], [6.47, 2.71, 5.86], [1.86, 2.2, 10.58], [8.58, 8.49, 6.17], [1.22, 3.52, 5.96], [5.59, 6.17, 6.75], [1.97, 9.17, 2.86], [6.63, 0.48, 10.02], [5.69, 2.96, 2.45], [10.54, 6.85, 3.66], [3.7, 4.82, 4.06], [10.81, 8.22, 8.33]], "O": [[10.31, 1.18, 1.94], [2.45, 4.07, 7.67], [3.8, 7.39, 6.62], [5.28, 3.52, 4.39], [0.17, 8.6, 10.29], [5.96, 9.21, 0.02], [6.82, 10.03, 8.45], [6.66, 8.93, 5.42], [8.31, 3.65, 5.61], [4.14, 10.0, 5.26], [8.07, 7.05, 10.78], [3.42, 9.79, 1.41], [9.54, 10.1, 5.24], [5.94, 1.4, 0.96], [0.36, 3.8, 2.64], [5.78, 8.86, 3.13], [10.13, 5.16, 4.81], [6.21, 6.76, 1.95], [10.67, 4.13, 7.45], [10.73, 2.77, 10.51], [4.67, 4.28, 9.52], [2.03, 5.29, 5.11], [10.5, 5.55, 9.99], [5.95, 2.01, 8.67], [8.53, 10.8, 0.11], [1.03, 0.37, 9.99], [3.89, 9.79, 8.33], [7.85, 5.37, 3.33], [0.0, 9.2, 2.13], [8.76, 7.92, 3.9], [4.07, 4.25, 2.12], [2.49, 1.68, 1.6], [1.95, 4.39, 10.81], [0.74, 9.79, 7.2], [1.13, 8.03, 4.47], [1.8, 1.32, 6.51], [3.28, 1.63, 9.25], [7.64, 2.44, 3.15], [5.16, 6.33, 4.66], [2.5, 2.76, 4.29], [5.75, 7.13, 8.6], [1.75, 6.99, 8.34], [6.43, 4.38, 0.56], [4.85, 0.96, 3.43], [9.73, 1.25, 7.54], [10.05, 6.17, 1.74], [3.4, 7.56, 2.9], [8.13, 4.43, 8.4], [8.69, 8.18, 8.26], [7.93, 10.8, 2.75], [6.78, 0.68, 5.72], [8.94, 3.78, 1.48], [1.7, 0.16, 3.96], [10.35, 7.0, 6.61], [10.62, 2.23, 4.73], [5.59, 4.15, 7.13], [4.44, 1.62, 6.53], [7.58, 6.48, 6.01], [3.85, 7.15, 10.82], [8.0, 2.34, 10.26]], "Sn": [[10.84, 4.45, 0.77], [4.77, 8.26, 1.43], [7.11, 8.29, 9.5], [6.63, 3.69, 9.52]], "Zn": [[10.03, 7.22, 0.09], [1.2, 5.09, 8.86], [4.17, 0.64, 1.5], [9.46, 9.76, 3.32], [4.16, 8.14, 4.68]]}}, "density": {"method": "The volume that VASP's r²SCAN+rVV10 gave after the learned potential's quench.", "known_error": "It was 4% from the measured density (root mean square) in 45 oxide glasses and dense films.", "g_per_cm3": 7.26}, "thermal_conductivity": {"method": "Calculated by the harmonic theory of Allen and Feldman, in r²SCAN+rVV10 without spin, by our plane-wave PAW DFT code. That relaxed the cell's atoms again at its volume, to 0.003 eV/Å, and found its force constants by perturbation theory, at 500 eV and Γ. They were interpolated to 4×4×4 wavevectors, with the long-ranged forces of the Born charges. A mode's diffusivity sums its couplings to the others by the heat flux, and we gave that sum's delta function a Gaussian's standard deviation of 1 meV, which is four spacings of the lower half of the modes. The modes have Bose–Einstein statistics, and the structure is frozen at every temperature. Anharmonicity, the long free paths of sound waves, any electrons' heat and a film's interfaces are left out.", "known_error": "It usually reads low, and it failed its check on films. For about 55 bulk oxide glasses at room temperature, it gave a median 0.8 of the measured value, and 0.65 to 1.1 for eight in ten. About a quarter of those were measured as diffusivities, which we multiplied by our own heat capacities. For 19 oxide and nitride films the median was 0.8 too, but that range was 0.5 to 1.6, and it predicted the changes between one laboratory's films no better than assuming none. In–Zn and In–Ga–Zn oxides read 0.45 to 0.75, and no oxide of Hf or Zr could be checked. Other temperatures are nearly unchecked, and the cold values can be much lower still, as Si₃N₄'s was at 100 K.", "at_300_k_w_per_m_k": 0.756, "along_x_y_and_z_at_300_k_w_per_m_k": [0.748, 0.724, 0.796], "by_temperature_w_per_m_k": {"100 K": 0.419, "150 K": 0.55, "200 K": 0.644, "250 K": 0.71, "300 K": 0.756, "400 K": 0.813, "500 K": 0.844, "600 K": 0.862}}, "dielectric_response": {"method": "Perturbation theory in r²SCAN+rVV10 by our DFT code, on a shifted 2×2×2 mesh, with the ions' part from the harmonic modes at Γ. One soft mode can dominate that part in a cell.", "known_error": "These weren't themselves checked against measurements. In 356 oxide cells both constants were a median 2% above those of a method in VASP, whose static constant erred by about 25% against measured oxides. That one was 1.6 to 1.8 times too high for five of nine films with much La or Zr, and only 0.4 to 0.6 of the four highest measured constants, those of Nb₂O₅, SrTa₂O₆, LaLuO₃ and a bismuth borate.", "electronic_dielectric_constant": 4.25, "static_dielectric_constant": 16.9, "mean_born_charges_e": {"Hf": 4.86, "In": 3.29, "O": -2.24, "Sn": 4.04, "Zn": 2.15}}, "notes_on_the_results": {"remarks": ["2 of the 6 melts showed Bragg peaks at first, and ended amorphous only when cooled again, faster."]}, "run_times": ["r²SCAN+rVV10 relaxation, perturbation theory with a field and Allen–Feldman sums in our DFT code (97 atoms): 600 s on 16 vCPUs (AMD EPYC)."]}